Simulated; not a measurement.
{"title": "The residual resistivity of CuAl2 (θ phase) with Rh on sites of Cu, 11.9 for each 100 of all its sites, which is 36% of its Cu sites", "composition, at.%": {"Cu": 21.4, "Al": 66.7, "Rh": 11.9}, "the perfect crystal": "CuAl2 (θ phase), I4/mcm (140)", "series": ["The residual resistivity of CuAl2 (θ phase) with Rh on sites of Cu", "The residual resistivity of CuAl2 (θ phase) with defects, about 12 for each 100 of all the crystal's sites", "The residual resistivity of aluminides with Rh on sites of the other element, about 12 for each 100 of all the crystal's sites"], "method": "The Kubo–Greenwood formula, summed by our own script on the levels and velocities of plane-wave PAW DFT in VASP 6.6.1, in r²SCAN, PBEsol and LDA, all on structures that PBEsol relaxed at 400 eV on 2×2×2 k-points. Each method has one self-consistent run on each cell, on 8 other inequivalent k-points, at 400 eV, with a Gaussian smearing of 0.1 eV and the PBE PAW datasets Al, Cu and Rh. The runs have no spin, and no moments were tried. A periodic cell conducts perfectly by itself, so each one's conductivity, as a mean over directions, was summed with an added scattering rate η of 0.1 to 0.5 eV (a Lorentzian's half width), and fitted to 1/(ρ + aη) + cη. The result is the cells' mean ρ, and the extrapolation is our own. The atoms are at rest, so it leaves out phonons, as well as grain boundaries, surfaces, spin–orbit coupling and localisation beyond the cell.", "structures found by": "Three supercells of different shapes each had 70 Cu and 140 Al sites. In each, 25 random Cu atoms were replaced by Rh. Each cell was shaken and relaxed on the learned potential PET-MAD, and PBEsol then relaxed its atoms and its cell. The disorder is frozen in, and wasn't annealed. We didn't calculate whether the crystal would hold so much, or would hold it in this form, so a real film may instead have other defects, clusters or a second phase.", "our tests": "We compared about 680 of our results with about 3 defects for each 100 sites, in PBEsol, with the dilute limit by another method and program, which they needn't match exactly. In hosts with ample carriers, about 530 defects with no spin gave a median of 0.99 times that limit, with four fifths between 0.78 and 1.22 times, and all between 0.3 and 2.5. Another 70 weak scatterers, whose limit is under 5 µΩ·cm, gave 0.8 to 2.3 times, and 34 that were run with spin 0.2 to 1.9. In semimetals and other hosts with few carriers, 46 gave 0.1 to 3.3 times. That leaves out the cases that we call unresolved and ten whose guests lay in another place, and no larger amount was compared. The functionals share these errors, so their spread is no bound on them.", "lab check": "This method narrowly passed its lab check on crystals. r²SCAN (or PBEsol, for three with moments) was off by a factor of 1.32 on average, where our limit for passing is 1.35, against the measured residual resistivities of 21 crystals with 2 to 26% of vacancies or solutes. It gave 0.6 to 1.3 times the measured value, but 3.5 times for one nitride whose perfect crystal is unstable. It put in the right order all ten pairs that differ only in amount, and whose measured values differ by over 20%. None had interstitials or exchanged atoms, and none was of NiAl, TiN, Ru, Mo, Rh or Ir.", "results": {"r²SCAN": {"the residual resistivity, in µΩ·cm": 23.6, "the same from each cell alone, µΩ·cm": [26.7, 20.1, 24.1], "the same from η of 0.2 to 0.6 eV, µΩ·cm": 25.2, "the same for the perfect crystal, which should give zero, µΩ·cm": 0.8, "states at the Fermi level, per eV and atom": 0.37, "the perfect crystal's states there": 0.29}, "PBEsol": {"the residual resistivity, in µΩ·cm": 22.4, "the same from each cell alone, µΩ·cm": [24.3, 19.9, 23.0], "the same from η of 0.2 to 0.6 eV, µΩ·cm": 23.8, "the same for the perfect crystal, which should give zero, µΩ·cm": 0.7, "states at the Fermi level, per eV and atom": 0.4, "the perfect crystal's states there": 0.31}, "LDA": {"the residual resistivity, in µΩ·cm": 22.0, "the same from each cell alone, µΩ·cm": [23.7, 19.8, 22.7], "the same from η of 0.2 to 0.6 eV, µΩ·cm": 23.5, "the same for the perfect crystal, which should give zero, µΩ·cm": 0.7, "states at the Fermi level, per eV and atom": 0.4, "the perfect crystal's states there": 0.31}}, "the methods' range, as % of their mean": 7, "the resistivity over the number of defects for each 100 of all the sites, µΩ·cm": {"r²SCAN": 2.0, "PBEsol": 1.9, "LDA": 1.8}, "each element's rough share of the states at the Fermi level within the atoms' spheres, in r²SCAN, %": {"Cu": 29, "Al": 38, "Rh": 33}, "the relaxed cells, in PBEsol": {"density, g/cm³": 4.91, "the perfect crystal's density, g/cm³": 4.49, "swelling over the perfect crystal with as many sites, % by volume (unsure by 0.5 points or more)": 2.3, "the largest principal strain of any cell against the perfect crystal, at equal volumes, % (unsure by up to 2 points)": 2.0, "rms move of the atoms from their sites, Å": 0.09, "shortest and typical distance from an atom of the first element to the nearest of the second, Å": {"Rh–Rh": [2.55, 3.74], "Rh–Cu": [2.39, 2.49], "Rh–Al": [2.48, 2.52], "Cu–Cu": [2.29, 2.39], "Cu–Al": [2.5, 2.53], "Al–Al": [2.69, 2.75]}}, "the first cell": {"vectors, Å": [[-11.968, -5.972, 4.949], [-5.982, 11.956, -4.928], [-2.994, -9.024, -12.454]], "atoms, Å": [["Al", -16.97, -1.94, -9.95], ["Al", -15.9, -6.96, -7.63], ["Al", -15.93, -5.01, -9.96], ["Al", -17.0, -3.92, -7.6], ["Al", -14.0, 1.0, -12.39], ["Al", -12.91, -3.97, -10.04], ["Al", -12.93, -2.01, -12.4], ["Al", -14.01, -0.93, -9.96], ["Al", -4.97, -8.03, -9.89], ["Al", -9.95, -0.98, -12.45], ["Al", -9.92, 0.99, -14.82], ["Al", -11.02, 2.01, -12.37], ["Al", -13.96, -5.06, -7.56], ["Al", -12.93, -10.02, -5.07], ["Al", -12.89, -8.04, -7.61], ["Al", -13.86, -6.98, -5.1], ["Al", -11.02, -2.0, -9.96], ["Al", -9.91, -6.99, -7.54], ["Al", -9.91, -5.05, -10.05], ["Al", -11.02, -4.0, -7.59], ["Al", -8.03, 0.95, -12.43], ["Al", -6.93, -4.01, -9.95], ["Al", -6.95, -2.1, -12.53], ["Al", -7.99, -0.94, -10.04], ["Al", -7.97, -5.02, -7.55], ["Al", -13.0, 2.01, -9.88], ["Al", -7.0, -8.03, -7.47], ["Al", -8.03, -7.01, -4.9], ["Al", -5.03, -2.05, -10.14], ["Al", -3.99, -6.94, -7.38], ["Al", -3.98, -5.04, -10.02], ["Al", -5.03, -4.0, -7.52], ["Al", -10.98, -7.97, -4.94], ["Al", -16.0, -0.95, -7.41], ["Al", -16.01, 1.01, -9.88], ["Al", -17.01, 1.98, -7.32], ["Al", -14.01, 0.93, -7.36], ["Al", -12.92, -4.04, -5.07], ["Al", -12.93, -2.03, -7.49], ["Al", -13.94, -1.03, -4.97], ["Al", -11.0, 3.95, -9.87], ["Al", -9.92, -0.95, -7.52], ["Al", -9.98, 0.94, -9.93], ["Al", -10.99, 2.03, -7.42], ["Al", -1.99, -5.03, -7.41], ["Al", -6.92, 2.0, -9.98], ["Al", -18.88, -1.95, -7.3], ["Al", -8.02, 5.02, -9.8], ["Al", -10.99, -2.03, -5.05], ["Al", -9.97, -7.0, -2.41], ["Al", -10.0, -5.03, -5.04], ["Al", -10.93, -3.99, -2.49], ["Al", -7.91, 0.9, -7.53], ["Al", -7.0, -4.01, -5.07], ["Al", -6.9, -2.0, -7.58], ["Al", -7.95, -1.02, -5.09], ["Al", -16.96, -2.03, -4.93], ["Al", -3.98, -1.0, -7.57], ["Al", -15.88, -5.04, -5.11], ["Al", -4.98, 1.93, -7.57], ["Al", -5.0, -2.05, -4.98], ["Al", -9.93, 4.96, -7.44], ["Al", -3.99, -4.96, -5.0], ["Al", -5.01, -3.97, -2.46], ["Al", -13.91, -4.96, -2.51], ["Al", -19.0, 2.04, -4.92], ["Al", -12.99, -7.98, -2.53], ["Al", -2.08, -1.07, -4.96], ["Al", -16.95, 3.9, -4.84], ["Al", -15.91, -1.05, -2.45], ["Al", -15.92, 0.93, -4.8], ["Al", -16.97, 2.03, -2.33], ["Al", -8.04, -4.99, -2.53], ["Al", -12.94, 1.95, -4.83], ["Al", -12.96, 3.92, -7.38], ["Al", -13.98, 4.96, -4.83], ["Al", -13.98, 0.92, -2.41], ["Al", -13.02, -3.98, 0.05], ["Al", -12.95, -2.06, -2.47], ["Al", -14.04, -1.0, 0.04], ["Al", -11.03, 3.92, -4.97], ["Al", -9.95, -1.08, -2.49], ["Al", -9.95, 0.92, -4.95], ["Al", -11.01, 1.94, -2.47], ["Al", -8.05, 6.93, -7.29], ["Al", -6.95, 1.92, -5.0], ["Al", -6.95, 3.88, -7.35], ["Al", -8.0, 4.95, -4.96], ["Al", -11.01, -2.09, 0.01], ["Al", -15.93, 5.01, -2.41], ["Al", -9.91, -5.05, -0.02], ["Al", -11.02, -3.99, 2.45], ["Al", -8.03, 0.94, -2.5], ["Al", -6.93, -4.0, -0.04], ["Al", -7.04, -2.09, -2.53], ["Al", -8.03, -0.99, -0.02], ["Al", -5.03, 3.89, -4.9], ["Al", -4.0, -1.04, -2.5], ["Al", -3.99, 0.93, -4.9], ["Al", -5.03, 1.98, -2.49], ["Al", -2.08, 0.94, -2.43], ["Al", -6.92, 8.0, -4.89], ["Al", -0.99, -2.06, -2.43], ["Al", -1.96, -0.92, 0.06], ["Al", -13.95, 6.9, -2.47], ["Al", -12.92, 2.01, 0.06], ["Al", -12.91, 3.94, -2.41], ["Al", -16.98, -3.97, -12.39], ["Al", -5.02, -2.04, 0.04], ["Al", -9.96, 5.0, -2.48], ["Al", -9.94, 6.89, -4.91], ["Al", -11.01, 7.96, -2.47], ["Al", -14.01, -5.07, -12.45], ["Al", -12.95, -9.97, -10.01], ["Al", -9.95, 0.95, -0.01], ["Al", -14.03, -6.97, -10.05], ["Al", -8.0, 6.93, -2.43], ["Al", -6.94, 2.02, -0.06], ["Al", -6.96, 3.96, -2.44], ["Al", -11.02, -3.98, -12.48], ["Al", -17.02, 4.03, 0.08], ["Al", -3.98, 5.01, -2.43], ["Al", -15.92, 0.97, 0.08], ["Al", -8.06, -1.03, -14.92], ["Al", -10.97, -8.09, -10.04], ["Al", -15.92, -0.99, -12.46], ["Al", -9.87, -11.01, -10.01], ["Al", -10.93, -9.97, -7.52], ["Al", -8.06, -5.05, -12.41], ["Al", -6.98, -9.92, -10.02], ["Al", -3.96, 0.93, 0.01], ["Al", -8.02, -7.02, -10.0], ["Al", -17.01, -8.07, -9.99], ["Al", -3.93, -7.04, -12.43], ["Al", -12.96, -2.05, 2.5], ["Al", -5.01, -4.01, -12.45], ["Al", -13.98, -11.03, -7.57], ["Al", -18.89, -3.92, -9.93], ["Al", -18.96, -2.07, -12.44], ["Al", -19.93, -0.95, -9.94], ["Cu", -17.97, -5.98, -8.8], ["Cu", -5.96, -0.02, -11.41], ["Cu", -14.96, -3.02, -11.18], ["Cu", -14.92, -2.98, -8.75], ["Cu", -11.99, 0.0, -13.73], ["Cu", -14.94, -8.97, -6.33], ["Cu", -14.96, -8.99, -3.93], ["Cu", -11.96, -6.02, -8.91], ["Cu", -8.95, -2.99, -11.14], ["Cu", -8.99, -3.0, -8.78], ["Cu", -5.96, -6.02, -8.73], ["Cu", -6.03, -6.02, -6.21], ["Cu", -14.96, -3.01, -6.34], ["Cu", -11.98, 0.01, -8.63], ["Cu", -11.96, -0.01, -6.26], ["Cu", -8.97, 2.98, -11.1], ["Cu", -8.97, 2.95, -8.66], ["Cu", -11.99, -6.02, -1.15], ["Cu", -8.98, -2.99, -6.41], ["Cu", -5.99, -6.0, -3.74], ["Cu", -11.97, 5.94, -6.26], ["Cu", -6.02, 5.95, -8.46], ["Cu", -5.96, 5.93, -6.11], ["Cu", -14.94, 2.95, -6.05], ["Cu", -14.98, -3.04, -1.24], ["Cu", -12.01, -0.06, -1.16], ["Cu", -8.99, 2.93, -6.18], ["Cu", -8.96, 2.97, -3.72], ["Cu", -11.98, -6.0, 1.16], ["Cu", -8.97, -3.01, 1.3], ["Cu", -5.99, -0.05, -1.28], ["Cu", -8.99, 8.96, -6.02], ["Cu", -8.93, 8.97, -3.65], ["Cu", -14.92, 2.99, -1.07], ["Cu", -17.97, -6.01, -11.17], ["Cu", -11.95, 5.99, -1.14], ["Cu", -11.97, -0.02, 1.24], ["Cu", -14.96, -9.02, -8.78], ["Cu", -9.01, 2.96, -1.27], ["Cu", -11.97, -6.02, -11.29], ["Cu", -6.01, 5.96, -3.74], ["Cu", -11.93, -12.01, -8.86], ["Cu", -3.03, 2.97, -1.12], ["Cu", -6.0, -6.02, -11.19], ["Cu", -8.95, 3.03, -13.48], ["Rh", -11.98, 0.0, -11.18], ["Rh", -11.92, -6.02, -6.39], ["Rh", -9.0, -8.96, -6.16], ["Rh", -14.99, 2.94, -8.49], ["Rh", -17.99, 0.0, -8.65], ["Rh", -17.94, 0.02, -5.98], ["Rh", -14.94, -3.03, -3.79], ["Rh", -11.95, -5.99, -3.66], ["Rh", -8.99, -3.03, -3.9], ["Rh", -5.93, -0.05, -8.93], ["Rh", -5.92, -0.03, -6.28], ["Rh", -3.04, -2.99, -6.35], ["Rh", -2.99, -3.04, -3.63], ["Rh", -14.96, 2.94, -3.57], ["Rh", -3.02, 2.98, -3.66], ["Rh", -11.92, -0.08, -3.7], ["Rh", -11.99, -5.98, 3.64], ["Rh", -8.97, -3.02, -1.18], ["Rh", -6.04, -0.06, -3.68], ["Rh", -11.95, 5.95, -3.71], ["Rh", -8.99, -3.04, -13.67], ["Rh", -11.96, -11.97, -6.39], ["Rh", -9.01, -9.02, -11.34], ["Rh", -8.96, -9.0, -8.75], ["Rh", -8.95, 2.98, -15.99]]}, "run_times": ["relaxations with the learned potential PET-MAD, and not DFT, 4 runs (210 atoms): 43 to 59 s each on 4 vCPUs (AMD EPYC).", "PBEsol relaxation, in VASP, 4 runs (210 atoms): 405 to 4,790 s each on 32 vCPUs (AMD EPYC, Intel Xeon).", "r²SCAN single point with optical matrix elements, in VASP, 6 runs (210 atoms): 1,344 to 4,166 s each on 32 vCPUs (AMD EPYC, Intel Xeon).", "PBEsol single point with optical matrix elements, in VASP, 6 runs (210 atoms): 1,154 to 4,951 s each on 32 vCPUs (AMD EPYC, Intel Xeon).", "LDA single point with optical matrix elements, in VASP, 6 runs (210 atoms): 1,011 to 2,265 s each on 32 vCPUs (AMD EPYC)."]}